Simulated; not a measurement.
{"formula": "ScNb", "space_group": "P2_1/m", "property": "relaxed structure and formation energy", "method": {"name": "r²SCAN", "program": "dft", "known_error": "On alloys and other crystals with few anions or none in our tests, it missed measured formation enthalpies by 0.05 eV per atom and volumes by 1.5% on average. Its competing phases and elements may have used any of our builds. Put on one zero, their energies agreed within 0.13 meV per atom in nine of ten, but about one magnetic run in fifty ended in another state."}, "notes": ["A learned potential took the relaxation's first steps, and DFT finished it. No distortion of lower symmetry was looked for, except any that an order of spins or orbitals brings, so the crystal may be unstable against one.", "The hull is built from a list of measured and predicted phases of these elements, in the same method. Most of those were relaxed by a learned potential and then loosely by DFT, which in a few left the potential's cell as it was.", "In our tests the cohesive energies of 22 transition metals missed by 0.4 eV per atom on average, and a compound carries its elements' errors in proportion.", "The states at the Fermi level are averaged over about 0.1 eV.", "The formation energy is relative to hcp Sc (ferromagnetic in r²SCAN, unlike the real metal; the moments lower that metal by about 40 meV per Sc atom) and bcc Nb."], "values": {"formation_energy_eV_per_atom": 0.105, "energy_above_hull_meV_per_atom": 105, "cohesive_energy_eV_per_atom": 5.12, "band_gap_eV": 0.0, "states_at_fermi_level_per_eV_per_atom": 0.58, "unenhanced_sommerfeld_coefficient_mJ_per_K2_per_mol_of_atoms": 1.37, "density_g_per_cm3": 5.54, "volume_Å3_per_atom": 20.67, "magnetic_order": "none", "dimensions_of_bonding": 3, "is_polar": false, "nearest_neighbours_Å": {"Nb–Nb": 2.76, "Sc–Sc": 2.98}, "neighbours": {"Sc": "6 Sc (2 at 2.98, 2 at 3.28 and 2 at 3.29 Å) and 7 Nb at 3.05 to 3.17 Å", "Nb": "4 Nb (2 at 2.76 and 2 at 2.98 Å) and 7 Sc at 3.05 to 3.17 Å"}, "lowest_mixture_of_other_formulas": [{"formula": "Nb", "share_of_atoms": 0.5}, {"formula": "Sc", "share_of_atoms": 0.5}], "energy_above_that_mixture_meV_per_atom": 105}, "structure": {"cell": {"a": 2.985, "b": 4.784, "c": 5.958, "beta": 103.62}, "sites": [["Sc", "2e", 0.1799, 0.25, 0.3546], ["Nb", "2e", 0.4212, 0.25, 0.8813]], "relaxed_in": "r²SCAN", "before_relaxation": {"source": "a calculated one from the Alexandria database", "space_group": "P2_1/m", "cell": {"a": 3.015, "b": 4.721, "c": 5.938, "beta": 102}, "sites": [["Sc", "2e", 0.1851, 0.25, 0.3531], ["Nb", "2e", 0.3793, 0.25, 0.8824]]}}, "notes_on_the_results": {"notes": ["Another structure of this formula, one from the Materials Project in space group P-6m2, lies 111 meV per atom above the crystal.", "No lower state came from starting with parallel or opposed spins."]}, "run_times": {"relaxation_and_ground_state": ["The learned potential PET-MAD, first guess at the structure, which DFT may not use (4 atoms): 8 s on 4 vCPUs (AMD EPYC).", "r²SCAN single point, 10 runs: from 10 s (4 atoms, 108 k-points, spin-polarised) to 40 s (8 atoms, 192 k-points, spin-polarised, light settings) on 4 vCPUs (Intel Xeon), summing to 3.9 min.", "r²SCAN relaxation (4 atoms, 450 k-points, 10 steps): 35 s on 4 vCPUs (Intel Xeon).", "r²SCAN relaxation (4 atoms, 2,574 k-points, 9 steps): 76 s on 16 vCPUs (Intel Xeon).", "r²SCAN single point with band energies (4 atoms, 520 k-points, bands at 744 k-points): 8 s on 16 vCPUs (Intel Xeon).", "Together these used 41 vCPU-minutes."]}}